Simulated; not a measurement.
{"formula": "CuCm2(SO4)2(TeO3)2", "space_group": "P-1", "property": "band gap", "method": {"name": "HSE06, without phonons or spin–orbit coupling, but for the values that name the coupling", "program": "dft", "known_error": "We have no test on such magnets, and in our tests on four magnetic dioxides of actinides HSE06 missed the measured gap by 0.3 eV on average."}, "notes": ["Whether the gap is direct is judged in the zone of the magnetic cell, which is twice as large as the crystal's primitive cell and folds its bands.", "Excitations within a partly filled d shell can absorb light far below this gap.", "That is with the moments along c, and is only an estimate, since a magnet's band edges may be other states in the two methods.", "The remaining notes are on the crystal's structure and ground state.", "Nearly all the compounds of Cm from which the hull is built are copies of like elements' compounds, so a missing competing phase is likelier than usual.", "r²SCAN can choose the wrong magnetic order, or give one to a crystal that really has none."], "structure": {"cell": {"a": 5.219, "b": 7.996, "c": 8.299, "alpha": 61.96, "beta": 74.22, "gamma": 85.4}, "sites": [["Cu", "1a", 0, 0, 0], ["Cm", "2i", 0.0685, 0.2495, 0.5201], ["Te", "2i", 0.4925, 0.7318, 0.1477], ["S", "2i", 0.2556, 0.7443, 0.7556], ["O", "2i", 0.1347, 0.7455, 0.9356], ["O", "2i", 0.1522, 0.5832, 0.7453], ["O", "2i", 0.1829, 0.9171, 0.5963], ["O", "2i", 0.2549, 0.9277, 0.1504], ["O", "2i", 0.2636, 0.5628, 0.383], ["O", "2i", 0.27, 0.1852, 0.7649], ["O", "2i", 0.4521, 0.2609, 0.2765]], "relaxed_in": "r²SCAN", "starting_structure": "a guess, made by putting other elements into another crystal's structure, with its cell estimated from like compounds, by learned potentials and a fit to DFT's volumes"}, "values": {"band_gap_eV": 4.36, "gap_type": "direct", "least_direct_gap_eV": 4.36, "band_gap_with_spin_orbit_eV": 4.34}, "ground_state": {"method": "r²SCAN", "program": "dft", "energy_above_hull_meV_per_atom": 0, "band_gap_eV": 1.75, "band_gap_with_spin_orbit_eV": 1.73, "magnetic_order": "antiferromagnetic"}, "notes_on_the_results": {"notes": ["The gap with spin–orbit coupling is HSE06's, less the 0.02 eV that the coupling takes from the gap in r²SCAN on this structure."]}, "run_times": {"this_property": ["HSE06 single point with band energies (42 atoms, 18 k-points, bands at 8 k-points, spin-polarised): 11 min on 32 vCPUs (AMD EPYC)."]}}